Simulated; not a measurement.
{"formula": "Co2Te5", "space_group": "C2/c", "property": "relaxed structure and formation energy", "method": {"name": "r²SCAN", "program": "dft", "known_error": "On magnetic metals in our tests, it missed measured formation enthalpies by 0.08 eV per atom and volumes by 2% on average. Its competing phases and elements may have used any of our builds. Put on one zero, their energies agreed within 0.13 meV per atom in nine of ten, but about one magnetic run in fifty ended in another state."}, "notes": ["A learned potential took the relaxation's first steps, and DFT finished it. No distortion of lower symmetry was looked for, except any that an order of spins or orbitals brings, so the crystal may be unstable against one.", "The values with spin–orbit coupling rest on a further run, with no atom moved and the spins started along c. All the others leave it out.", "The hull is built from a list of measured and predicted phases of these elements, in the same method. Most of those were relaxed by a learned potential and then loosely by DFT, which in a few left the potential's cell as it was.", "In our tests the cohesive energies of 22 transition metals missed by 0.4 eV per atom on average, and a compound carries its elements' errors in proportion.", "The states at the Fermi level are averaged over about 0.1 eV.", "A label such as Te1 counts that element's sites, in the structure's order.", "The formation energy is relative to ferromagnetic fcc Co (lower in r²SCAN than its usual form) and trigonal Te.", "Our list of phases has no other structure of this formula, so none was compared.", "r²SCAN can give a metal moments that are too large, or that the real one lacks, and can choose the wrong order."], "values": {"formation_energy_eV_per_atom": -0.09, "energy_above_hull_meV_per_atom": 53, "cohesive_energy_eV_per_atom": 3.06, "band_gap_eV": 0.0, "states_at_fermi_level_per_eV_per_atom": 0.36, "unenhanced_sommerfeld_coefficient_mJ_per_K2_per_mol_of_atoms": 0.84, "density_g_per_cm3": 7.7, "volume_Å3_per_atom": 23.3, "magnetic_order": "ferromagnetic", "kind_of_order_is_decided_in_this_method": true, "net_moment_μB_per_formula_unit": 0.97, "formation_energy_with_spin_orbit_eV_per_atom": -0.087, "band_gap_with_spin_orbit_eV": 0.0, "states_at_fermi_level_with_spin_orbit_per_eV_per_atom": 0.38, "dimensions_of_bonding": 3, "is_polar": false, "nearest_neighbours_Å": {"Co–Te": 2.55}, "neighbours": {"Co": "6 Te at 2.55 to 2.66 Å [CoTe₆ octahedron, angles 82 to 98°]", "Te1": "2 Co at 2.66 Å (132° apart)", "Te2": "2 Co at 2.55 and 2.57 Å (124° apart) and 1 Te at 2.92 Å", "Te3": "3 Co (1 at 2.56, 1 at 2.57 and 1 at 2.60 Å) and 1 Te at 2.92 Å"}, "shortest_distances_of_other_pairs_Å": {"Co–Co": 3.87}, "lowest_mixture_of_other_formulas": [{"formula": "CoTe2", "space_group": "Pnnm", "share_of_atoms": 0.857, "formation_energy_eV_per_atom": -0.167, "structure_is_from": "the Materials Project"}, {"formula": "Te", "share_of_atoms": 0.143}], "energy_above_that_mixture_meV_per_atom": 53}, "structure": {"cell": {"a": 16.125, "b": 6.357, "c": 6.425, "beta": 97.85}, "sites": [["Co", "8f", 0.152, 0.2512, 0.2898], ["Te", "4e", 0, 0.421, 0.25], ["Te", "8f", 0.1052, 0.1033, 0.9194], ["Te", "8f", 0.1956, 0.3807, 0.6659]], "relaxed_in": "r²SCAN", "before_relaxation": {"source": "a calculated one from the Alexandria database", "space_group": "C2/c", "cell": {"a": 15.845, "b": 6.353, "c": 6.454, "beta": 98.38}, "sites": [["Co", "8f", 0.15, 0.2494, 0.2911], ["Te", "4e", 0, 0.4274, 0.25], ["Te", "8f", 0.0987, 0.0974, 0.9256], ["Te", "8f", 0.1966, 0.3823, 0.666]]}}, "notes_on_the_results": {"notes": ["Through its 6 Te, Co shares an edge with 1 Co, and corners with 7 Co (Co–Te–Co 122 to 132°).", "The relaxed crystal is itself among the listed phases, one from Alexandria."]}, "run_times": {"relaxation_and_ground_state": ["The learned potential PET-OMat, first guess at the structure, which DFT may not use (14 atoms): 10 s on 4 vCPUs (AMD EPYC).", "r²SCAN single point (14 atoms, 36 k-points, spin-polarised): 25 s on 4 vCPUs (AMD EPYC).", "r²SCAN single point, 23 runs: from 9 s (14 atoms, 144 k-points, light settings) to 64 s (56 atoms, 45 k-points, spin-polarised, light settings) on 16 vCPUs (AMD EPYC), summing to 11 min.", "r²SCAN relaxation, 3 runs (spin-polarised): from 47 s (14 atoms, 120 k-points, 7 steps) to 71 s (14 atoms, 288 k-points, 6 steps) on 16 vCPUs (AMD EPYC), summing to 2.9 min.", "r²SCAN single point with band energies (14 atoms, 288 k-points, bands at 209 k-points, spin-polarised): 52 s on 16 vCPUs (AMD EPYC).", "r²SCAN single point with density of states (14 atoms, 60 k-points, 480-point k-mesh for the density of states, spin-polarised): 37 s on 16 vCPUs (AMD EPYC).", "r²SCAN+SOC single point with density of states (14 atoms, 60 k-points, 480-point k-mesh for the density of states): 1.9 min on 16 vCPUs (AMD EPYC).", "Together these used 4.7 vCPU-hours."]}}